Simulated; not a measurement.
{"series": "O as an interstitial at the grain boundaries of TaN (WC type)", "what_changes": "the boundary", "about": "These values are gathered from the members' own records, and the series may have further members that aren't given here. A pair of members is compared in the methods that have both. The methods disagree on it if two put it in opposite orders, each by more than any stated margin, and it's otherwise too close to tell if one is within that margin. Signs are counted likewise. A percentage is null where the mean size is within the margin. Agreement between methods doesn't show that they're right.", "quantities": [{"quantity": "segregation energy, in eV: the guest's lowest form at the boundary less its lowest in the bulk, so negative where it's bound", "methods_and_checks": ["r²SCAN relaxations, from a learned potential's search, with the other methods as single points on those structures, scaled to their own lattices. They're at 0 K, with one guest in a small periodic cell. A guest is kept to its named sort of site, in the bulk too, though it may prefer another. In our tests on 6 cases in conducting compounds, twice the area moved the lowest segregation energy by 0.03 eV on average (3% of the mean size, and at most 0.05 eV), and the change in the work of separation by 0.02 eV on average (2% of the mean size, and at most 0.03 eV). Harder searches on other potentials found a form over 0.05 eV lower, in the bulk or at the boundary, in 1 of 20 random cases, and on the faces in 1 of 20. The wider cells were of NiAl, RuAl and TiN, the searches were in those, ZrN and TaN, and neither had a silicide or an antisite. An added guest in a conducting compound has many forms. Too few measurements could be compared to pass or fail our segregation energies in conducting compounds. Against the only one, a loosely measured free energy in NiAl, r²SCAN bound the guest too strongly, by 438% of the measured size."], "members": [{"member": "(10-12) twin boundary", "r²SCAN": -3.31, "PBEsol": -3.37, "RPBE": -3.02}, {"member": "(10-11) twin boundary", "r²SCAN": -3.23, "PBEsol": -3.22, "RPBE": -2.91}, {"member": "Σ7 (21-30) twin boundary", "r²SCAN": -4.0, "PBEsol": -4.01, "RPBE": -3.63}, {"member": "(11-21) twin boundary", "r²SCAN": -1.24, "PBEsol": -1.36, "RPBE": -1.34}, {"member": "(11-22) twin boundary", "r²SCAN": -3.88, "PBEsol": -3.88, "RPBE": -3.63}], "agreement": {"margin": 0.05, "all methods": {"on_each_member's_sign": {"agree": 5, "disagree": 0}, "on_each_pair's_order": {"agree": 9, "disagree": 0, "too_close_to_tell": 1}}, "PBEsol against r²SCAN": {"on_each_member's_sign": {"agree": 5, "disagree": 0}, "on_each_pair's_order": {"agree": 10, "disagree": 0}, "mean_difference": -0.036, "mean_absolute_difference_as_percent_of_the_mean_size": 1.3, "mean_absolute_difference_in_changes_between_members_as_percent_of_their_mean_size": 5.2}, "RPBE against r²SCAN": {"on_each_member's_sign": {"agree": 5, "disagree": 0}, "on_each_pair's_order": {"agree": 9, "disagree": 0, "too_close_to_tell": 1}, "mean_difference": 0.226, "mean_absolute_difference_as_percent_of_the_mean_size": 8.5, "mean_absolute_difference_in_changes_between_members_as_percent_of_their_mean_size": 16.4}}}, {"quantity": "change in the ideal work of separation, in eV for each guest, when the boundary is parted into two free faces, with the guest in its lowest form on or just under either face", "methods_and_checks": ["r²SCAN relaxations, from a learned potential's search, with the other methods as single points on those structures, scaled to their own lattices. They're at 0 K, with one guest in a small periodic cell. A guest is kept to its named sort of site, in the bulk too, though it may prefer another. In our tests on 6 cases in conducting compounds, twice the area moved the lowest segregation energy by 0.03 eV on average (3% of the mean size, and at most 0.05 eV), and the change in the work of separation by 0.02 eV on average (2% of the mean size, and at most 0.03 eV). Harder searches on other potentials found a form over 0.05 eV lower, in the bulk or at the boundary, in 1 of 20 random cases, and on the faces in 1 of 20. The wider cells were of NiAl, RuAl and TiN, the searches were in those, ZrN and TaN, and neither had a silicide or an antisite. An added guest in a conducting compound has many forms. Too few measurements could be compared to pass or fail our changes to cohesion in conducting compounds. r²SCAN had the right sign for 0 of 2 guests that mechanical tests find to strengthen NiAl's boundaries, or for 2 of 2 with the guest left where the cut finds it. No other compound was checked."], "members": [{"member": "(10-12) twin boundary", "note": "In r²SCAN, PBEsol and RPBE, on the faces, the cell without the guest is magnetic, and the guest can change its moments.", "r²SCAN": -2.24, "PBEsol": -2.46, "RPBE": -2.64}, {"member": "(10-11) twin boundary", "note": "In r²SCAN, PBEsol and RPBE, on the faces, the cell without the guest is magnetic, and the guest can change its moments.", "r²SCAN": -2.62, "PBEsol": -2.67, "RPBE": -2.87}, {"member": "Σ7 (21-30) twin boundary", "note": "In r²SCAN, PBEsol and RPBE, on the faces, the cell without the guest is magnetic, and the guest can change its moments. ", "r²SCAN": -1.84, "PBEsol": -1.84, "RPBE": -2.16}, {"member": "(11-21) twin boundary", "note": "In r²SCAN, on the faces, the cell without the guest is magnetic, which may be an artefact. ", "r²SCAN": -4.35, "PBEsol": -4.3, "RPBE": -4.07}, {"member": "(11-22) twin boundary", "note": "In r²SCAN, on the faces, the cell without the guest is magnetic, which may be an artefact.", "r²SCAN": -1.45, "PBEsol": -1.49, "RPBE": -1.66}], "agreement": {"margin": 0.05, "all methods": {"on_each_member's_sign": {"agree": 5, "disagree": 0}, "on_each_pair's_order": {"agree": 10, "disagree": 0}}, "PBEsol against r²SCAN": {"on_each_member's_sign": {"agree": 5, "disagree": 0}, "on_each_pair's_order": {"agree": 10, "disagree": 0}, "mean_difference": -0.052, "mean_absolute_difference_as_percent_of_the_mean_size": 2.9, "mean_absolute_difference_in_changes_between_members_as_percent_of_their_mean_size": 9.0}, "RPBE against r²SCAN": {"on_each_member's_sign": {"agree": 5, "disagree": 0}, "on_each_pair's_order": {"agree": 10, "disagree": 0}, "mean_difference": -0.18, "mean_absolute_difference_as_percent_of_the_mean_size": 11.7, "mean_absolute_difference_in_changes_between_members_as_percent_of_their_mean_size": 22.3}}}]}